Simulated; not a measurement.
{"material": "A free film of polar orthorhombic (Pca2₁) Hf0.5Zr0.5O2 with (001) faces, 6 layers of cations thick, in a 1×2 cell, at its crystal's own lattice, with 2 × (OH⁻ added on the polarisation's positive face and H⁺ added on its negative one) in the cell, doped with 1 × (1 N for O and 1 F for O) in the cell", "series": ["A free film of polar orthorhombic (Pca2₁) Hf0.5Zr0.5O2 with (001) faces, 6 layers of cations thick, in a 1×2 cell, at its crystal's own lattice, with 2 × (OH⁻ added on the polarisation's positive face and H⁺ added on its negative one) in the cell, doped with 1 × (a dopant's neutral group) in the cell. What changes is the dopant.", "A free film of a compound in the phase polar orthorhombic (Pca2₁) with (001) faces, 6 layers of cations thick, in a 1×2 cell, at its crystal's own lattice, with 2 × (OH⁻ added on the polarisation's positive face and H⁺ added on its negative one) in the cell, doped with 1 × (1 N for O and 1 F for O) in the cell. What changes is the compound.", "A free film of Hf0.5Zr0.5O2, 6 layers of cations thick, with 4 in each, at its crystal's own lattice, doped with 1 × (1 N for O and 1 F for O) in the cell. What changes is the phase and its face."], "method": "Plane-wave PAW DFT in VASP 6.6.1, with static nuclei and a 600 eV cutoff, on a neutral periodic film of Zr12Hf12O48H4FN with 14 Å of vacuum and a dipole correction. It was cut from the crystal's r²SCAN+rVV10 structure (indexed on a cell of 5.249, 5.038 and 5.061 Å at 90.0°, 90.0° and 90.0°), with a face of 5.038 × 10.498 Å at 90.0°. Hf and Zr fill alternate planes, which cross the film. Energies are on a 2×1 k-mesh that is shifted off Γ. Levels are on a 2×1 one with Γ, which can miss a band's edge, and so are HSE06's energies, as differences from r²SCAN+rVV10's. One-shot HSE06 is HSE06's energy and levels on r²SCAN+rVV10's orbitals, without self-consistency. There is no vibrational energy, substrate or electrode. The cell has 24 cation sites, 4 in each layer, so the dopants aren't dilute. At each depth the learned potential PET-MAD, with an electrostatic term of ours, searched their sites and surroundings, from the undoped film's r²SCAN+rVV10 structure. The dopants stay in the named layers of cations, or for an anion beside them, and anything that only balances their charge may lie about a layer further. The middle is only 2 layers under a face's, so it isn't the bulk. It is both central layers, which dopants may share, so the sign of the vacuum's step there can depend on which the search took. The faces' water and hydroxyls start as in the undoped film. Their protons may move, and their O may be replaced or taken, but they weren't otherwise searched again. A vacancy is the undoped film's site that ends empty, so one at an adsorbed water's or hydroxyl's place means that this has filled the vacancy in the lattice. r²SCAN+rVV10 relaxed the lowest few, with every atom free and steps from PET-MAD, and the other functionals' values are single points on the lowest that keeps the phase, or failing that the lowest. For the solution energy the undoped film takes up 1 HF and 1 NH3 and gives off 2 H2O, with molecules as free ones at 0 K. By our own mark, a doped film keeps its phase if the bonds of the half of its cations that lie furthest from the dopants are, as vectors, within 0.16 Å of the undoped film's on average.", "known_errors": ["r²SCAN+rVV10's segregation energies, against 4 estimated from annealed surfaces (Y in ZrO2 and Al2O3, Ca in MgO and Mg in Al2O3): 143% off on average (our mark is 50%), and 3 are too large in size; 4 of 4 have the right sign. This missed our marks. Their trends across dopants, and the solution energies, are unchecked.", "The crystals' ionisation energies in HSE06, one-shot or self-consistent, against 9 from photoemission on oxides and GaN: 7% off on average (our mark is 10%), and 3 are too large in size; the changes between them are 71% off (mark 50%), and 24 of 27 go the right way. This missed our marks.", "A search with twice the effort, from another seed, found a lower form, by over 0.05 eV a cell, in 3 of 35 of the dopants' depths that keep their phase. The largest gain was 1.05 eV a cell, or 70% of their mean solution energy.", "With hydrogen on the faces, the levels depend on which of several nearly tied arrangements is lowest. In 33 of our first 94 watered films with several forms, those within 0.1 eV of each other differed by over 0.5 eV in the vacuum's step, and by up to 1.9 eV, or 30% of an ionisation energy.", "In PBEsol, Quantum ESPRESSO's energies for each area differ from VASP's by 1.1% on average, in 82 of our bare films.", "On average over the 306 of our bare Hf0.5Zr0.5O2 films that had both, one-shot HSE06 differs from self-consistent HSE06 by 0.2% in the energy for each area, +0.05 eV (+0.6%) in the ionisation energy and +0.13 eV (+2.4%) in the gap.", "A dopant's own empty level may be further off. One-shot gaps are wider than self-consistent ones by 10% in TiO2, 32% in CeO2, and within 5% of them in our other compounds that had both.", "A doped film often has several nearly tied forms, and which is lowest can change the vacuum's step by 1 eV, or as much as its whole size."], "doubts": ["Some of these results are doubtful; see the notes after them."], "thickness_at_the_crystal's_density_nm": 1.52, "the_polarisation's_positive_face": "bottom", "segregation_energy_eV_per_N": {"about": "The film's energy with the dopants there, over that with them in its middle.", "in the top layer": {"r²SCAN+rVV10": -1.677, "r²SCAN": -1.641, "PBEsol": -1.603, "LDA": -1.65, "one-shot HSE06": -1.578, "methods_agree_on_the_sign": "yes"}, "in the bottom layer": {"r²SCAN+rVV10": -1.644, "r²SCAN": -1.605, "PBEsol": -1.469, "LDA": -1.479, "one-shot HSE06": -1.532, "methods_agree_on_the_sign": "yes"}}, "about_the_edges": "Against the vacuum beside each face. The film's own edges are its last filled and first empty levels, wherever in the film they lie.", "the_undoped_film's_own_edges_eV": {"r²SCAN+rVV10": {"top": {"ionisation_energy": 5.89, "electron_affinity": 1.69}, "bottom": {"ionisation_energy": 6.86, "electron_affinity": 2.65}, "gap": 4.21}, "one-shot HSE06": {"top": {"ionisation_energy": 6.64, "electron_affinity": 1.31}, "bottom": {"ionisation_energy": 7.61, "electron_affinity": 2.27}, "gap": 5.33}}, "about_the_sites": "Coordinations are Hoppe's effective ones, with their weighted bond lengths, and charges are Bader's.", "with_the_dopants": {"in the top layer": {"search": "PET-MAD relaxed 1134 starts, of which 0 left the phase, and r²SCAN+rVV10 relaxed 5. Of PET-MAD's starts, 1 came from the forms that like dopants or hosts take. The others ended +0.04, +0.04, +0.21 and +0.25 eV from this one.", "r²SCAN+rVV10_change_in_the_bonds_far_from_them_A": 0.0, "that_change_in_each_layer_from_the_top_A": [0.07, 0.02, 0.01, 0.0, 0.0, 0.0], "solution_energy_eV_per_N": {"r²SCAN+rVV10": 0.126, "r²SCAN": 0.118, "PBEsol": 0.058, "LDA": 0.085, "one-shot HSE06": 0.056, "methods_agree_on_the_sign": "yes"}, "change_from_the_undoped_film_in_the_top's_vacuum_over_the_bottom's_eV": {"r²SCAN+rVV10": 0.84, "r²SCAN": 0.85, "PBEsol": 0.83, "LDA": 0.85}, "the_film's_own_edges_eV": {"r²SCAN+rVV10": {"top": {"ionisation_energy": 6.76, "electron_affinity": 2.55}, "bottom": {"ionisation_energy": 6.88, "electron_affinity": 2.67}, "gap": 4.21}, "one-shot HSE06": {"top": {"ionisation_energy": 7.51, "electron_affinity": 2.1}, "bottom": {"ionisation_energy": 7.63, "electron_affinity": 2.22}, "gap": 5.41}}, "r²SCAN+rVV10_sites": [{"what": "F", "depth_under_the_top_layer_A": -1.22, "as": "1 F on 1 cation at 2.07 Å, -0.79 e"}, {"what": "N", "depth_under_the_top_layer_A": -1.37, "distances_to_those_before_A": [4.58], "as": "1 NH2 on 2 cations at 2.31 Å, -0.64 e"}]}, "in the middle": {"search": "PET-MAD relaxed 587 starts, of which 2 left the phase, and r²SCAN+rVV10 relaxed 5. Of PET-MAD's starts, 1 came from the forms that like dopants or hosts take. The others ended +0.06, +0.11, +0.11 and +0.13 eV from this one.", "r²SCAN+rVV10_change_in_the_bonds_far_from_them_A": 0.03, "that_change_in_each_layer_from_the_top_A": [0.01, 0.02, 0.05, 0.12, 0.08, 0.05], "solution_energy_eV_per_N": {"r²SCAN+rVV10": 1.803, "r²SCAN": 1.759, "PBEsol": 1.661, "LDA": 1.735, "one-shot HSE06": 1.634, "methods_agree_on_the_sign": "yes"}, "change_from_the_undoped_film_in_the_top's_vacuum_over_the_bottom's_eV": {"r²SCAN+rVV10": 0.25, "r²SCAN": 0.25, "PBEsol": 0.22, "LDA": 0.22}, "the_film's_own_edges_eV": {"r²SCAN+rVV10": {"top": {"ionisation_energy": 5.51, "electron_affinity": 1.95}, "bottom": {"ionisation_energy": 6.22, "electron_affinity": 2.66}, "gap": 3.56}, "one-shot HSE06": {"top": {"ionisation_energy": 6.13, "electron_affinity": 1.5}, "bottom": {"ionisation_energy": 6.84, "electron_affinity": 2.21}, "gap": 4.64}}, "r²SCAN+rVV10_sites": [{"what": "F", "depth_under_the_top_layer_A": 8.27, "as": "1 F on 3 cations at 2.28 Å, -0.81 e"}, {"what": "N", "depth_under_the_top_layer_A": 6.41, "distances_to_those_before_A": [3.31], "as": "1 N on 4 cations at 2.12 Å, -1.65 e"}]}, "in the bottom layer": {"search": "PET-MAD relaxed 1012 starts, of which 0 left the phase, and r²SCAN+rVV10 relaxed 5. The others ended +0.25, +0.77, +0.78 and +0.83 eV from this one.", "r²SCAN+rVV10_change_in_the_bonds_far_from_them_A": 0.0, "that_change_in_each_layer_from_the_top_A": [0.0, 0.0, 0.01, 0.01, 0.03, 0.07], "solution_energy_eV_per_N": {"r²SCAN+rVV10": 0.159, "r²SCAN": 0.154, "PBEsol": 0.192, "LDA": 0.256, "one-shot HSE06": 0.102, "methods_agree_on_the_sign": "yes"}, "change_from_the_undoped_film_in_the_top's_vacuum_over_the_bottom's_eV": {"r²SCAN+rVV10": 0.52, "r²SCAN": 0.52, "PBEsol": 0.51, "LDA": 0.52}, "the_film's_own_edges_eV": {"r²SCAN+rVV10": {"top": {"ionisation_energy": 5.91, "electron_affinity": 1.81}, "bottom": {"ionisation_energy": 6.35, "electron_affinity": 2.25}, "gap": 4.1}, "one-shot HSE06": {"top": {"ionisation_energy": 6.66, "electron_affinity": 1.37}, "bottom": {"ionisation_energy": 7.1, "electron_affinity": 1.8}, "gap": 5.3}}, "r²SCAN+rVV10_sites": [{"what": "F", "depth_under_the_top_layer_A": 13.92, "as": "1 F on 2 cations at 2.20 Å, -0.78 e"}, {"what": "N", "depth_under_the_top_layer_A": 14.04, "distances_to_those_before_A": [3.03], "as": "1 NH2 on 2 cations at 2.28 Å, -0.61 e"}]}}, "r²SCAN+rVV10_structure_with_the_dopants_in_the_top_layer": {"cell_A": [[5.038, 0.0, 0.0], [-0.003, 10.498, 0.0], [0.0, 0.0, 30.5]], "fractional_positions": {"H": "0.5148 0.6415 0.7711; 0.2899 0.5446 0.7522; 0.6855 0.4573 0.2413; 0.2955 0.1814 0.2289", "N": "0.4403 0.6044 0.7428", "O": "0.9807 0.4105 0.7392; 0.5041 0.8845 0.7351; 0.9079 0.1713 0.6819; 0.9357 0.6674 0.6804; 0.0445 0.9213 0.6768; 0.4830 0.3709 0.6675; 0.9789 0.4051 0.6563; 0.4506 0.1082 0.6552; 0.4582 0.6156 0.6545; 0.5340 0.8643 0.6526; 0.9248 0.0689 0.5943; 0.0772 0.8152 0.5922; 0.9426 0.5696 0.5893; 0.0777 0.3087 0.5875; 0.5550 0.3837 0.5776; 0.4662 0.1316 0.5731; 0.5453 0.8815 0.5719; 0.4680 0.6304 0.5716; 0.0802 0.9354 0.5101; 0.0849 0.4374 0.5101; 0.9317 0.1812 0.5090; 0.9292 0.6833 0.5089; 0.5534 0.3674 0.4916; 0.4661 0.1134 0.4898; 0.4679 0.6167 0.4888; 0.5500 0.8680 0.4887; 0.0897 0.3113 0.4316; 0.0996 0.8084 0.4286; 0.9290 0.0594 0.4273; 0.9264 0.5598 0.4272; 0.5434 0.3819 0.4086; 0.4591 0.1259 0.4078; 0.4644 0.6292 0.4048; 0.5580 0.8804 0.4041; 0.8954 0.1993 0.3531; 0.0874 0.9353 0.3498; 0.9300 0.6874 0.3487; 0.0773 0.4417 0.3485; 0.4323 0.1247 0.3265; 0.5330 0.3687 0.3262; 0.5486 0.8755 0.3184; 0.4686 0.6189 0.3177; 0.8701 0.0564 0.2827; 0.0571 0.3061 0.2706; 0.1213 0.8213 0.2657; 0.9303 0.5714 0.2633; 0.5331 0.3992 0.2428; 0.4201 0.1203 0.2409", "F": "0.4422 0.1682 0.7380", "Zr": "0.1847 0.2852 0.7040; 0.2935 0.7657 0.6961; 0.7444 0.2393 0.6190; 0.7381 0.7302 0.6120; 0.2725 0.2621 0.5303; 0.2733 0.7652 0.5297; 0.7386 0.2285 0.4482; 0.7471 0.7330 0.4472; 0.2589 0.2648 0.3689; 0.2970 0.7683 0.3639; 0.8060 0.7353 0.2892; 0.7029 0.2332 0.2832", "Hf": "0.7415 0.5100 0.6973; 0.6904 0.0019 0.6947; 0.2636 0.4787 0.6130; 0.2671 0.9855 0.6124; 0.7355 0.0169 0.5316; 0.7376 0.5144 0.5309; 0.2696 0.4837 0.4496; 0.2745 0.9806 0.4477; 0.7197 0.5117 0.3661; 0.7349 0.0224 0.3631; 0.2336 0.9945 0.2868; 0.2360 0.4684 0.2858"}}, "notes_on_the_results": {"doubts": ["With the host's own atoms put back, the film with the dopants in the bottom layer relaxes in PET-MAD to 0.63 eV over the undoped film, so its values probably include a lasting rearrangement of the host or its protons."]}, "run_times": ["a crystal's r²SCAN+rVV10 relaxation in VASP, with steps from PET-MAD (12 atoms): 219 s on 16 vCPUs (AMD EPYC).", "a search of the faces with the learned potential PET-MAD, 4 runs (36 to 78 atoms): 232 to 714 s each on 16 vCPUs (AMD EPYC).", "a film's r²SCAN+rVV10 relaxation in VASP, with steps from PET-MAD, 18 runs (78 atoms): 1,001 to 1,962 s each on 16 vCPUs (AMD EPYC, Intel Xeon).", "a search of the dopants' sites with the learned potential PET-MAD, 16 runs (78 atoms): 179 to 1,173 s each on 32 vCPUs (AMD EPYC, Intel Xeon).", "a search of the dopants' sites with the learned potential PET-MAD, 2 runs (78 atoms): 27 to 65 s each on 8 vCPUs (AMD EPYC, Intel Xeon).", "a film's single points in VASP, in r²SCAN+rVV10, r²SCAN, PBEsol and the LDA, with Bader's charges by critic2, 4 runs (78 atoms): 1,762 to 1,983 s each on 16 vCPUs (AMD EPYC, Intel Xeon).", "a film's r²SCAN+rVV10 single point in VASP, as a triplet, 4 runs (78 atoms): 3,144 to 4,139 s each on 16 vCPUs (AMD EPYC, Intel Xeon).", "a film's one-shot HSE06 single point in VASP, after one in r²SCAN+rVV10, 4 runs (78 atoms): 550 to 696 s each on 32 vCPUs (AMD EPYC).", "a crystal's single points in VASP, in r²SCAN+rVV10, r²SCAN, PBEsol and the LDA, with Bader's charges by critic2 (24 atoms): 470 s on 8 vCPUs (AMD EPYC).", "a crystal's one-shot HSE06 single point in VASP, after one in r²SCAN+rVV10 (24 atoms): 182 s on 16 vCPUs (AMD EPYC).", "a molecule's r²SCAN+rVV10 relaxation in VASP, and its single points in the other functionals, 3 runs (2 to 4 atoms): 344 to 496 s each on 16 vCPUs (AMD EPYC, Intel Xeon)."]}